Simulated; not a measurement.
{"material": "amorphous Al₀.₅Si₀.₅N₁.₁₇ on monolayer WSe₂", "family": "amorphous insulators on monolayer channels", "design": {"channel": "WSe2", "host": "Al", "guest": "Si", "share": 0.5, "nitrogen": 1}, "what": "band alignment of amorphous Al₀.₅Si₀.₅N₁.₁₇ and monolayer WSe₂, as the mean of 16 stacks", "method": "A stack is periodic, with one perfect trigonal prismatic sheet of 12 formula units between the two faces of a film of the insulator. The film was melted and quenched alone by the learned potential PET-MAD, with every mass set to 25 u, and four hydrogens on each face, which extra anions balance (two H₂O in an oxide). Restraints kept it within 21 Å, the anions apart, and each hydrogen on an anion near its face. That potential, with D3's dispersion, laid the sheet on the film and set the stack's height. Then r²SCAN+rVV10 relaxed its atoms for up to about eight steps at Γ, and r²SCAN at one other k-point lined up the sheet and the film's middle by the potentials at their atoms. The insulator's edges are medians over 5 cells of the glass alone, which PET-MAD quenched and r²SCAN relaxed. They are from PBE0 with 1/ε∞ of exact exchange, in one snapshot of PET-MAD's zero-point and 300 K vibrations. The sheet is cut from the 2H crystal, as r²SCAN+rVV10 relaxes that. Its edges are the free sheet's in HSE06, each moved as spin–orbit coupling moves r²SCAN's. The code is our DFT code, but for the crystal, the spin–orbit shifts and the glass's ε∞, which are VASP's. The optical permittivity is from r²SCAN in VASP.", "check_against_measurements": {"summary": "This method failed its check, against 20 barriers for holes by photoemission on MoS₂ and WS₂ of one or more layers. A change of insulator was 1.31 eV off (root mean square), where 0.5 was allowed and predicting no change gives 1.28. The values were 1.0 eV off, and the worst, one each of TiO₂ and ZnO, 2.5 eV. Three changes of channel on silica were 0.95 eV off, against 0.57. Six conduction edges by internal photoemission were from 0.4 eV too low to 1.4 eV too high. These figures are from before hydrogen was tethered to the anions in the melt. The channel's gap, which the barrier for electrons subtracts, is unchecked, as are the density, the permittivity and the bonds.", "properties": {}}, "caveats": ["The barriers rest on the dipoles of the film's faces, which the potential and the assumed amount of hydrogen set, and the standard errors leave that out. The potential feels no long-range field, and nothing keeps a film unpolarised. So a stack's barriers are for the film's middle, between faces whose own can differ by 2 eV. An insulator that is grown on a sheet may meet it quite differently, and its screening of the sheet's gap isn't included.", "A stack has a gap if r²SCAN gives it over 0.3 eV at its one k-point. The others are averaged in, and the mean is unsound if they are the majority.", "By our own rule, a cell is partly crystallised if its cations' strongest Bragg peak is over half a perfect crystal's. Glassy ones have 0.15 to 0.4 of it, and some lie between.", "The hybrid's gaps of these glasses can miss those of real films by about 2 eV either way. Silica's is 9.9 eV against a measured 8.9 (Afanas'ev and Stesmans, 2000).", "The quick quench leaves defects in some films, such as molecules of water, or silicon with under four anions."], "percent_of_stacks_with_a_gap": 93.75, "channel_gap_ev": 1.763, "values": {"electron_barrier_ev": 1.005, "hole_barrier_ev": 1.495, "insulator_gap_ev": 4.263, "density_g_cm3": 2.8, "optical_permittivity": 3.955}, "standard_errors_of_sampling": {"electron_barrier_ev": 0.125, "hole_barrier_ev": 0.109, "insulator_gap_ev": 0.143, "density_g_cm3": 0.049, "optical_permittivity": 0.074}, "standard_deviation_between_stacks_ev": 0.365, "with_the_glass_edges_from": {"r2scan": {"electron_barrier_ev": 0.655, "hole_barrier_ev": 0.529}, "hse06": {"electron_barrier_ev": 0.855, "hole_barrier_ev": 1.177}, "dielectric_dependent_pbe0_at_rest": {"electron_barrier_ev": 1.212, "hole_barrier_ev": 1.642}}, "partly_crystallised_but_counted_with_the_rest": {"stacks": "0 of 16", "cells_of_the_glass": "0 of 5"}, "estimate_for_four_sheets": {"how": "No such stack was calculated. Four free sheets' edges are placed by the potentials at their outermost sheet's atoms, in the monolayer's line-up. They are from a 6×6 k-mesh, which can widen the gap by about 0.1 eV.", "electron_barrier_ev": 1.121, "hole_barrier_ev": 1.552, "channel_gap_ev": 1.59}, "definitions": "The barrier for holes is the channel's valence edge less the insulator's, and that for electrons is the insulator's conduction edge less the channel's. By our own rule, the glass's valence edge passes over one filled level for every 20 anions, which in oxides usually puts it 0.2 to 0.7 eV under the highest, and with nitrogen can put it further. Its conduction edge passes over up to as many empty levels that are spread over fewer than ten atoms.", "run_times": ["r²SCAN and HSE06 on the channel in our DFT code, 2 runs (3 to 12 atoms): 24 to 45 s each on 16 vCPUs (AMD EPYC, Intel Xeon).", "melt, quench and vibrations of the glass with PET-MAD, 6 runs (130 atoms): 1,259 to 3,785 s each on 4 vCPUs (AMD EPYC, Intel Xeon).", "r²SCAN relaxation of the glass in our DFT code, 5 runs (130 atoms): 117 to 394 s each on 16 vCPUs (AMD EPYC, Intel Xeon).", "levels of the glass in our DFT code, once with HSE06 and twice with dielectric-dependent PBE0, 5 runs (130 atoms): 137 to 277 s each on 16 vCPUs (AMD EPYC, Intel Xeon).", "r²SCAN relaxation of the glass in our DFT code, with no result: 255 s on 16 vCPUs (Intel Xeon).", "melt and quench of the film with PET-MAD, 16 runs (171 atoms): 2,177 to 3,302 s each on 4 vCPUs (AMD EPYC).", "relaxation of the sheet on the film with PET-MAD and D3, 16 runs (207 atoms): 359 to 943 s each on 4 vCPUs (AMD EPYC).", "r²SCAN+rVV10 relaxation of the stack in our DFT code, 16 runs (207 atoms): 64 to 144 s each on 16 vCPUs (AMD EPYC, Intel Xeon)."]}